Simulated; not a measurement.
{"formula": "Mg8Pd2Sn3", "space_group": "Cmmm", "property": "Bader charges", "method": {"name": "r²SCAN, with Bader's analysis of the density", "program": "our DFT code", "known_error": "In our tests on over 100 crystals, our DFT code's and VASP's mean charges of an element differed by 0.01 e in the median, and by about 0.3 e at most, in perchlorates, where our DFT code's match a calculation with all the electrons."}, "notes": ["Sites are numbered by element in the order of the structure's list, and are given only where an element's atoms differ by 0.05 e or more.", "A Bader charge is not an oxidation state: in a salt it's usually smaller, and in an alloy it also counts how the atoms share the space.", "Our own script averages the atoms' charges, and gives any maximum of the density on a bond between two like atoms of a non-metal or metalloid to those atoms.", "Electrons between the atoms, as in an electride, count as an atom's unless the density has a maximum there.", "The values leave out spin–orbit coupling."], "structure": {"cell": {"a": 8.888, "b": 13.656, "c": 4.775}, "sites": [["Mg", "4i", 0, 0.171, 0], ["Mg", "4i", 0, 0.3763, 0], ["Mg", "8q", 0.2163, 0.1405, 0.5], ["Pd", "4j", 0, 0.2818, 0.5], ["Sn", "2c", 0.5, 0, 0.5], ["Sn", "4g", 0.2034, 0, 0]], "relaxed_in": "r²SCAN", "starting_structure": "a calculated one from the Alexandria database"}, "values": {"mean_charges_e": {"Mg": 1.46, "Pd": -3.21, "Sn": -1.76}, "charges_of_unlike_sites_e": {"Mg1": 1.43, "Mg2": 1.48, "Mg3": 1.47, "Sn1": -1.08, "Sn2": -2.1}, "mean_basin_volumes_Å3": {"Mg": 8.1, "Pd": 47.3, "Sn": 43.6}}, "ground_state": {"method": "r²SCAN", "program": "our DFT code", "energy_above_hull_meV_per_atom": 120, "magnetic_order": "none"}, "run_times": {"this_property": ["Our DFT code, r²SCAN single point with Bader charges (13 atoms, 324 k-points): 17 s on 16 vCPUs (Intel Xeon)."]}}